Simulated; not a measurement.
{"formula": "CaHfN2", "space_group": "R-3m", "property": "Raman spectrum", "method": {"name": "harmonic modes at Γ, from force constants, Born charges and Raman tensors by perturbation theory in r²SCAN, with Placzek's formula for a powder's areas at 532 nm and 300 K, off resonance", "program": "The DFT code, with our own scripts for the modes, their symmetries and their areas", "known_error": "In our tests on 40 insulators, half of 110 measured Raman lines were met within 1.4%, and nine in ten within 7%; the line of largest area was the one that is measured strongest in 8 of 10 crystals (whose spectra we took from memory), and no efficiency was set against a measured one."}, "notes": ["Strongest means of largest area. Widths aren't calculated, and a narrow line may stand taller.", "Only a few kinds of bond are examined in naming a mode's motion, so it may also stretch others.", "The values leave out spin–orbit coupling."], "caution": "Some of these results are doubtful; see the notes after them.", "structure": {"cell": {"a": 3.279, "c": 16.746}, "sites": [["Ca", "3a", 0, 0, 0], ["Hf", "3b", 0, 0, 0.5], ["N", "6c", 0, 0, 0.2376]], "relaxed_in": "r²SCAN", "starting_structure": "a calculated one from the Materials Project"}, "values": {"lines_allowed_by_symmetry": 2, "strongest_line_cm-1": 633, "strongest_line_percent_of_area": 77, "strongest_line_efficiency_1e-9_per_cm_per_sr": 570, "total_efficiency_1e-9_per_cm_per_sr": 740, "lines": [{"frequency_cm-1": 459, "symmetry": "Eg", "area_percent_of_strongest": 29, "kinetic_energy_and_motion": "N 100%; stretches Hf–N"}, {"frequency_cm-1": 633, "symmetry": "A1g", "area_percent_of_strongest": 100, "kinetic_energy_and_motion": "N 100%"}], "optical_modes_by_where_symmetry_allows_them": {"Raman": "A1g + Eg", "infrared": "2A2u + 2Eu"}, "mean_electronic_permittivity": 8.1}, "ground_state": {"method": "r²SCAN", "program": "dft", "energy_above_hull_meV_per_atom": 0, "magnetic_order": "none"}, "notes_on_the_results": {"notes": ["In the vibration at 633 cm⁻¹, with the largest move of an atom taken as 0.1 Å, the first-order changes of length include +0.05 Å for Hf–N (2.24 Å long) and −0.06 Å for Ca–N (2.48 Å long).", "With a least direct gap of only 1.66 eV in r²SCAN, the Raman strengths are rough, and in our test a gap of 1.2 eV gave ZnO the wrong strongest line. They grow fast as a gap narrows, so any error in the gap shows in them, and a laser of 2.33 eV that is near the real gap, or above it, gives other strengths, by resonance.", "A separate calculation of its harmonic spectrum, by frozen waves, found no imaginary mode at its own wavevectors.", "The remaining notes are on the crystal's structure and ground state.", "At its size, the gap in r²SCAN is typically 20 to 40% too narrow, by our tests, and can be under half the real one."]}, "run_times": {"this_property": ["r²SCAN DFPT Γ-point phonons, permittivity and Born charges with their ground state (4 atoms, 256 k-points, 864-point k-mesh for the density and further k-points of its own for the field's response): 59 s on 4 vCPUs (AMD EPYC).", "r²SCAN DFPT Raman tensors and χ⁽²⁾ with their ground state (4 atoms, 7×7×7 k-mesh, 13×13×13 k-mesh for the density and further k-points of its own for the field's response): 2.0 min on 16 vCPUs (Intel Xeon).", "Together these used 36 vCPU-minutes."]}}